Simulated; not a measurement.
{"formula": "Ge", "crystal": "Ge", "space_group": "Fd-3m", "property": "how much a point defect lowers the lattice thermal conductivity", "of": {"defect": "Li on Ge's site", "site": "8a (0.125, 0.125, 0.125)", "charge": -3, "unpaired_electrons": 0, "guest's_distance_from_that_site_in_r²SCAN_Å": 0.0, "masses_amu": {"Li": 6.9, "Ge": 72.6}, "1e20_per_cm3_as_percent_of_the_atoms": 0.23}, "series": ["Defects on Ge's site in Ge, at a charge of −3, as scatterers of heat", "Li on Ge's site in Ge, at each charge, as a scatterer of heat", "Li on Ge's site in different crystals, at a charge of −3, as a scatterer of heat"], "method": {"programs": "VASP 6.6.1 for the forces, phono3py 4.13 for three-phonon scattering and the Boltzmann equation, FourPhonon 1.3 for four-phonon scattering, and our own scripts for the sum over the three lowest branches, isotope scattering (by Tamura's formula), relaxations, force constants and T-matrix", "steps": ["The defect's spin and starting structure were taken from a separate search of ours in VASP, among several structures.", "It was relaxed in r²SCAN in supercells of 64 and 216 sites, and from r²SCAN's structure in HSE06 and in PBEsol in 64, each at that method's own lattice constants, in a uniform background charge. Since one k-point can distort a defect in the small supercell, r²SCAN relaxed it there with 4 symmetric ones, and the force that one alone then leaves was taken out of the other two methods' relaxations. Its distances and stretching constants are given for the large supercell in r²SCAN, and for the small one in the other two.", "In each of those, force constants were calculated for the guest and its first neighbours, and for any far-moved or spin-bearing atoms and their neighbours, by moves of ±0.02 Å, with symmetry used for equivalent atoms. In r²SCAN's small supercell that was done for the nearest 17 atoms, out to about the second neighbours, and every method takes the outer ones' part from there. HSE06 and PBEsol take the change from the small supercell to the large one from r²SCAN. Further out, to about 11 Å, the change in the force constants comes from the defect's strain and the pure crystal's third-order constants.", "Each phonon's rate of scattering is the T-matrix's, which holds to all orders for one defect in an endless crystal (after Mingo and others, 2010). It's averaged over the defect's orientations, multiplied by the concentration, and added to the phonon's other rates. A rate that is given for a frequency is a weighted mean over the phonons within about 12% of it, each scaled to it as the fourth power (or within about 20% and as the square, for the pure crystal's). So near a sharp resonance it can be far from the rate at that very frequency. Mass and bonds interfere, so their separate parts don't add up to the whole. A resonance here is a frequency at which one scattering channel's phase shift rises through an odd multiple of π/2, where that channel scatters as strongly as it can. It may be sharp or very broad, and is counted only if the shift goes on by at least 0.1π before it falls back. The shifts are found with the crystal's spectrum smoothed over about 0.2% of its highest frequency, so a resonance that needs a sharper feature of that spectrum, such as a flat band's edge, isn't counted. In 200 tests on coarser grids of frequencies and wavevectors, 96% gave the same result within 3%. In the others the lowest resonance moved by up to 60%, or was found on only one grid.", "The pure crystal was relaxed in each method, at 0 K and with no thermal expansion. HSE06's was relaxed in r²SCAN with the hybrid's change in the forces and stress added, as found in a supercell of 64 atoms.", "Its harmonic force constants come from moving each atom by ±0.02 Å, in r²SCAN in a supercell of 216 atoms. HSE06's and PBEsol's are those, plus the method's own difference from r²SCAN in 64 atoms. Each supercell has one k-point, away from Γ, and a cutoff of 420 eV. The host's Ge has its d shell in the PAW core.", "Its third- and fourth-order constants were fitted to the forces in small, randomly shaken supercells, in r²SCAN and in PBEsol. HSE06 has no fit of its own. It takes r²SCAN's, with the third order multiplied by 1.01, the ratio of the two methods' cubic forces in one shaken supercell.", "The conductivity is the lattice's alone, with three-phonon, four-phonon and natural isotope scattering, and is a mean over directions unless one is named. Relaxation times were summed over a mesh of 29,791 wavevectors, except in the three lowest branches, which our own script summed over 6,000 distinct ones that crowd towards Γ. There the three- and four-phonon rates are interpolated, with the three-phonon ones near Γ calculated on meshes two and four times as fine. For longer waves than were calculated, both are taken to fall as the square of the frequency. What the full solution of the Boltzmann equation adds to the relaxation times' result was taken from a mesh of 9,261 wavevectors, and the tunnelling between branches was added."], "known_error": "This method missed our pass mark against measurements at 300 K. For 11 impurities that give few free carriers, r²SCAN's added thermal resistivity is typically off by a factor of 1.6, either way, where the mark was 1.5. The worst three are off by 2.5 to 3, and the conductivity itself typically by 22%. Of 21 pairs of their samples that differ clearly, 15 are in the right order. A twelfth impurity gave no result. It's much worse for dopants that give free carriers. For five in Si, 3C-SiC and GaN, the measured added resistivity is typically four times r²SCAN's, and can be far more, probably because the carriers' own scattering is left out. So these values aren't those of a crystal with that many free carriers. The change in the force constants is cut off beyond the nearest atoms, in every method alike. Against r²SCAN's own forces for a frozen sound wave, on ten dopants, that put the bonds' part of the scattering off by about 10% in the middle of the acoustic band, and by a typical factor of 1.5 (2.7 at worst) at the lowest frequencies tested, either way. Against published calculations of 12 defects, r²SCAN's added resistivity is within 40% for nine. For three shallow dopants it's about two to four times smaller than theirs, which we haven't explained."}, "results": {"r²SCAN": {"mean_conductivity_at_300_K_without_free_carriers_W_per_m_K": {"pure": 57.9, "1e17 per cm³": 57.7, "1e18 per cm³": 56.0, "1e19 per cm³": 46.6, "1e20 per cm³": 24.9, "1e21 per cm³": 7.5}, "defects_per_cm3_that_lower_it_by": {"a tenth": 3.8e+18, "half": 6.7e+19}, "with_1e20_defects_per_cm3": {"fall_at_300_K_percent": 57, "added_thermal_resistivity_at_300_K_m_K_per_kW": 23, "conductivity_at_300_K_with_part_of_the_scattering_W_per_m_K": {"the change of mass alone": 48.7, "the change of the bonds alone": 24.5}, "other_conductivities_W_per_m_K": {"at 200 K": {"pure": 90.7, "with_defects": 32.0}, "at 400 K": {"pure": 42.4, "with_defects": 20.6}, "at 600 K": {"pure": 27.0, "with_defects": 15.4}, "with boundaries that limit free paths to 20 nm, at 300 K": {"pure": 8.64, "with_defects": 6.04}, "with boundaries that limit free paths to 100 nm, at 300 K": {"pure": 19.9, "with_defects": 10.3}, "with boundaries that limit free paths to 1000 nm, at 300 K": {"pure": 37.5, "with_defects": 15.2}}, "below_which_half_of_the_heat_is_carried_by_relaxation_times_at_300_K": {"frequency_THz": {"pure": 1.7}, "free_path_nm": {"pure": 270}}, "mean_scattering_rates_of_phonons_at_300_K_per_ns": {"0.5 THz": {"by_the_defects": 0.23, "by_their_mass_alone": 0.0086, "by_their_bonds_alone": 0.23, "in_the_pure_crystal": 0.72}, "1 THz": {"by_the_defects": 5.3, "by_their_mass_alone": 0.14, "by_their_bonds_alone": 5.7, "in_the_pure_crystal": 3.2}, "1.5 THz": {"by_the_defects": 73, "by_their_mass_alone": 0.77, "by_their_bonds_alone": 160, "in_the_pure_crystal": 8.7}, "2 THz": {"by_the_defects": 180, "by_their_mass_alone": 4.4, "by_their_bonds_alone": 160, "in_the_pure_crystal": 21}, "3 THz": {"by_the_defects": 73, "by_their_mass_alone": 29, "by_their_bonds_alone": 78, "in_the_pure_crystal": 58}, "4 THz": {"by_the_defects": 38, "by_their_mass_alone": 46, "by_their_bonds_alone": 36, "in_the_pure_crystal": 55}}}, "lowest_resonance": "none up to 5 THz, below which over 90% of the pure crystal's heat is carried", "the_guest's_neighbours": [{"to": "4 Ge", "distance_Å": 2.34, "stretching_constant_eV_per_Å2": 4.6}], "Ge's_neighbours_in_the_pure_crystal": [{"to": "4 Ge", "distance_Å": 2.46, "stretching_constant_eV_per_Å2": 6.8}], "principal_stiffnesses_against_moving_that_atom_alone_eV_per_Å2": {"Li": [6.1, 6.1, 6.1], "Ge in the pure crystal": [11.7, 11.7, 11.7]}}, "HSE06": {"mean_conductivity_at_300_K_without_free_carriers_W_per_m_K": {"pure": 63.6, "1e17 per cm³": 63.4, "1e18 per cm³": 61.4, "1e19 per cm³": 50.5, "1e20 per cm³": 26.5, "1e21 per cm³": 7.9}, "defects_per_cm3_that_lower_it_by": {"a tenth": 3.5e+18, "half": 6.3e+19}, "with_1e20_defects_per_cm3": {"fall_at_300_K_percent": 58, "added_thermal_resistivity_at_300_K_m_K_per_kW": 22, "conductivity_at_300_K_with_part_of_the_scattering_W_per_m_K": {"the change of mass alone": 53.4, "the change of the bonds alone": 26.1}, "other_conductivities_W_per_m_K": {"at 200 K": {"pure": 99.6, "with_defects": 34.1}, "at 400 K": {"pure": 46.5, "with_defects": 22.0}, "at 600 K": {"pure": 29.7, "with_defects": 16.5}, "with boundaries that limit free paths to 20 nm, at 300 K": {"pure": 8.86, "with_defects": 6.15}, "with boundaries that limit free paths to 100 nm, at 300 K": {"pure": 20.7, "with_defects": 10.5}, "with boundaries that limit free paths to 1000 nm, at 300 K": {"pure": 39.8, "with_defects": 15.7}}, "below_which_half_of_the_heat_is_carried_by_relaxation_times_at_300_K": {"frequency_THz": {"pure": 1.7}, "free_path_nm": {"pure": 320}}, "mean_scattering_rates_of_phonons_at_300_K_per_ns": {"0.5 THz": {"by_the_defects": 0.22, "by_their_mass_alone": 0.0083, "by_their_bonds_alone": 0.22, "in_the_pure_crystal": 0.64}, "1 THz": {"by_the_defects": 5.0, "by_their_mass_alone": 0.13, "by_their_bonds_alone": 5.4, "in_the_pure_crystal": 2.8}, "1.5 THz": {"by_the_defects": 69, "by_their_mass_alone": 0.73, "by_their_bonds_alone": 150, "in_the_pure_crystal": 8.0}, "2 THz": {"by_the_defects": 200, "by_their_mass_alone": 4.1, "by_their_bonds_alone": 170, "in_the_pure_crystal": 18}, "3 THz": {"by_the_defects": 74, "by_their_mass_alone": 29, "by_their_bonds_alone": 80, "in_the_pure_crystal": 58}, "4 THz": {"by_the_defects": 39, "by_their_mass_alone": 56, "by_their_bonds_alone": 39, "in_the_pure_crystal": 53}}}, "lowest_resonance": "none up to 5 THz, below which over 90% of the pure crystal's heat is carried", "the_guest's_neighbours": [{"to": "4 Ge", "distance_Å": 2.33, "stretching_constant_eV_per_Å2": 4.8}], "Ge's_neighbours_in_the_pure_crystal": [{"to": "4 Ge", "distance_Å": 2.46, "stretching_constant_eV_per_Å2": 7.2}], "principal_stiffnesses_against_moving_that_atom_alone_eV_per_Å2": {"Li": [6.3, 6.3, 6.3], "Ge in the pure crystal": [12.1, 12.1, 12.1]}}, "PBEsol": {"mean_conductivity_at_300_K_without_free_carriers_W_per_m_K": {"pure": 48.4, "1e17 per cm³": 48.2, "1e18 per cm³": 46.0, "1e19 per cm³": 36.5, "1e20 per cm³": 18.7, "1e21 per cm³": 5.54}, "defects_per_cm3_that_lower_it_by": {"a tenth": 2.4e+18, "half": 5.1e+19}, "with_1e20_defects_per_cm3": {"fall_at_300_K_percent": 61, "added_thermal_resistivity_at_300_K_m_K_per_kW": 33, "conductivity_at_300_K_with_part_of_the_scattering_W_per_m_K": {"the change of mass alone": 42.0, "the change of the bonds alone": 18.7}, "other_conductivities_W_per_m_K": {"at 200 K": {"pure": 77.1, "with_defects": 24.0}, "at 400 K": {"pure": 35.0, "with_defects": 15.5}, "at 600 K": {"pure": 21.8, "with_defects": 11.5}, "with boundaries that limit free paths to 20 nm, at 300 K": {"pure": 7.3, "with_defects": 5.1}, "with boundaries that limit free paths to 100 nm, at 300 K": {"pure": 16.0, "with_defects": 8.28}, "with boundaries that limit free paths to 1000 nm, at 300 K": {"pure": 30.3, "with_defects": 11.7}}, "below_which_half_of_the_heat_is_carried_by_relaxation_times_at_300_K": {"frequency_THz": {"pure": 1.4}, "free_path_nm": {"pure": 370}}, "mean_scattering_rates_of_phonons_at_300_K_per_ns": {"0.5 THz": {"by_the_defects": 0.56, "by_their_mass_alone": 0.011, "by_their_bonds_alone": 0.58, "in_the_pure_crystal": 0.77}, "1 THz": {"by_the_defects": 22, "by_their_mass_alone": 0.18, "by_their_bonds_alone": 40, "in_the_pure_crystal": 3.5}, "1.5 THz": {"by_the_defects": 270, "by_their_mass_alone": 1.2, "by_their_bonds_alone": 150, "in_the_pure_crystal": 12}, "2 THz": {"by_the_defects": 110, "by_their_mass_alone": 6.5, "by_their_bonds_alone": 110, "in_the_pure_crystal": 34}, "3 THz": {"by_the_defects": 70, "by_their_mass_alone": 34, "by_their_bonds_alone": 72, "in_the_pure_crystal": 80}, "4 THz": {"by_the_defects": 56, "by_their_mass_alone": 9.8, "by_their_bonds_alone": 56, "in_the_pure_crystal": 99}}}, "lowest_resonance": {"frequency_THz": 1.4}, "the_guest's_neighbours": [{"to": "4 Ge", "distance_Å": 2.32, "stretching_constant_eV_per_Å2": 4.7}], "Ge's_neighbours_in_the_pure_crystal": [{"to": "4 Ge", "distance_Å": 2.47, "stretching_constant_eV_per_Å2": 6.6}], "principal_stiffnesses_against_moving_that_atom_alone_eV_per_Å2": {"Li": [5.9, 5.9, 5.9], "Ge in the pure crystal": [10.9, 10.9, 10.9]}}}, "agreement": "At 300 K, 1e20 of these defects per cm³ lower the mean conductivity by 57% in r²SCAN, 58% in HSE06 and 61% in PBEsol. So the methods roughly agree on the added resistivity, whose largest value is 1.49 times the smallest. Beside that of the Ge that it replaces, the guest's mean stiffness is 48% lower in r²SCAN, 48% lower in HSE06 and 46% lower in PBEsol. In every method the change of the bonds alone scatters more than that of mass. The lowest resonance is at 1.4 THz in PBEsol, but r²SCAN and HSE06 have none in the range that was searched.", "structure": {"host": {"cell_in_Å": {"r²SCAN": {"a": 5.68}, "HSE06": {"a": 5.675}, "PBEsol": {"a": 5.701}}, "sites_in_r²SCAN": [["Ge", "8a", 0.125, 0.125, 0.125]], "origin_choice": 2, "starting_structure": "a measured one from the Crystallography Open Database"}, "the_guest's_place_in_r²SCAN_as_fractions_of_the_cell": [0.125, 0.125, 0.125], "nearby_atoms_in_r²SCAN_in_Å_from_the_guest_with_x_along_a_and_y_in_the_plane_of_a_and_b": [["Li", 0.0, 0.0, 0.0], ["Ge", 1.35, -1.35, 1.35], ["Ge", 1.35, 1.35, -1.35], ["Ge", -1.35, 1.35, 1.35], ["Ge", -1.35, -1.35, -1.35], ["Ge", -0.06, 2.82, 2.82], ["Ge", -0.06, -2.82, -2.82], ["Ge", -2.82, -2.82, -0.06], ["Ge", -2.82, 0.06, 2.82], ["Ge", 2.82, 2.82, -0.06], ["Ge", 2.82, 0.06, -2.82], ["Ge", 0.06, 2.82, -2.82], ["Ge", -2.82, -0.06, -2.82], ["Ge", -2.82, 2.82, 0.06], ["Ge", 0.06, -2.82, 2.82], ["Ge", 2.82, -2.82, 0.06], ["Ge", 2.82, -0.06, 2.82]]}, "notes": {"on all the methods": ["These values are for this defect alone, spread at random, with no clusters or precipitates. The higher concentrations may be far more than the crystal can dissolve.", "A charged defect comes with free carriers or with other defects that balance its charge, and their own scattering is left out, as is any heat that carriers conduct. For a shallow dopant, the free carriers can scatter more than the dopant does.", "Spin–orbit coupling is left out.", "In r²SCAN, the added resistivity at 1e20 per cm³ changes by 2.4% without the finest mesh of wavevectors, by relaxation times, and by 0.13% if the second neighbours' own force constants come from the strain alone.", "In the small supercell, one k-point leaves a force of up to 0.18 eV/Å in r²SCAN on the structure that was relaxed with several. So the defect feels its periodic images strongly there, and the other methods' differences from r²SCAN are less sure.", "The pure crystal's band gap closes, or nearly so, at Γ in PBEsol. The supercells' k-points avoid Γ, and have a gap.", "The pure crystal's own force constants and scattering rates were calculated once beforehand, in 178 core-hours, which the runs below leave out.", "VASP prints its BRMIX warning once in a charged cell's first, rough run, since that starts from neutral atoms' density. That one is harmless."], "on r²SCAN": ["Left free, it lost some of the symmetry of r²SCAN's structure in the small supercell, but gained only 9 meV by that. The single k-point lacks that symmetry too and is the likely cause, so it was relaxed again with the symmetry held, and that is the structure used."], "on PBEsol": ["Its highest filled level lies only 0.28 eV below the lowest empty one of that spin. The force constants are sensitive to that gap, and phonons may also scatter by exciting the electrons, which is left out."]}, "run_times": ["r²SCAN relaxation in VASP, 3 runs (64 to 216 atoms): 452 to 664 s each on 32 vCPUs (AMD EPYC, Intel Xeon).", "r²SCAN relaxation in VASP (64 atoms): 61 s on 16 vCPUs (Intel Xeon).", "r²SCAN force constants in VASP (64 atoms): 805 s on 16 vCPUs (AMD EPYC).", "the change in the force constants, and the supercell's stability, 8 runs: 2 to 3 s each on 4 vCPUs (AMD EPYC).", "r²SCAN force constants in VASP, 2 runs (216 atoms): 1,462 to 1,580 s each on 32 vCPUs (AMD EPYC).", "the change in the force constants, matched between the supercells, 3 runs: 2 to 3 s each on 4 vCPUs (AMD EPYC).", "the T-matrix, and the Boltzmann equation in phono3py, 3 runs: 283 to 513 s each on 16 vCPUs (AMD EPYC, Intel Xeon).", "the scattering's phase shifts, for any resonances, 3 runs: 83 to 84 s each on 16 vCPUs (AMD EPYC, Intel Xeon).", "HSE06 relaxation in VASP (64 atoms): 337 s on 16 vCPUs (AMD EPYC).", "HSE06 force constants in VASP (64 atoms): 1,105 s on 16 vCPUs (Intel Xeon).", "PBEsol relaxation in VASP (64 atoms): 94 s on 16 vCPUs (AMD EPYC).", "PBEsol force constants in VASP (64 atoms): 244 s on 16 vCPUs (AMD EPYC)."]}